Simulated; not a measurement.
{"formula": "LiCa3RuO6", "space_group": "R-3c", "property": "magnetic ordering temperature, exchange couplings and magnons", "method": {"name": "r²SCAN linear response, with a classical Monte Carlo", "program": "The DFT code and UppASD 6.0.2", "known_error": "On insulators it came within a fifth of the measured ordering temperature for 10 of 16 in our first test, but within a quarter for only 3 of 11 in a second, where it gave 0.5 to 5 times the measured one."}, "notes": ["The spins are turned slightly, with all the electrons free to relax, and the energy is mapped on E = −Σ J e·e over pairs of unit vectors, so a positive J favours parallel spins.", "The magnons are from linear spin-wave theory without anisotropy.", "The response is on a k-mesh of 108 points, with 232 empty bands and a smearing of 0.05 eV.", "Moments on 4d and 5d elements, here Ru, often shrink when they're turned far, which this model leaves out. Of the insulators on which we first tested this response against measurement, only one had such spins.", "The Curie–Weiss temperature is much rougher than an ordering temperature, and can have the wrong sign where couplings compete.", "A coupling's neighbours are the number of such pairs that an atom of its first site has, on average.", "With the same couplings, quantum spins S would have mean-field and Curie–Weiss temperatures (S + 1)/S times as large as these classical ones.", "The remaining notes are on the crystal's structure and ground state.", "r²SCAN can choose the wrong magnetic order, or give one to a crystal that really has none."], "caution": "The crystal's structure or ground state is in some doubt; see the notes after the results.", "structure": {"cell": {"a": 9.213, "c": 10.705}, "sites": [["Li", "6a", 0, 0, 0.25], ["Ca", "18e", 0.3567, 0, 0.25], ["Ru", "6b", 0, 0, 0], ["O", "36f", 0.0281, 0.1842, 0.3939]], "relaxed_in": "r²SCAN", "starting_structure": "a calculated one from the Materials Project"}, "values": {"neel_temperature_K": 100, "mean_field_temperature_K": 136, "curie_weiss_temperature_K": -143, "model_keeps_the_order": true, "magnon_bandwidth_meV": 24, "fastest_magnon_speed_km_per_s": 14, "slowest_magnon_speed_km_per_s": 10, "mean_spins_with_what_they_induce_μB": {"Ru": 2.92}, "chief_couplings": [{"pair": "Ru–Ru", "distance_Å": 5.35, "neighbours": 2, "spins": "opposed", "J_meV": -8.2}, {"pair": "Ru–Ru", "distance_Å": 5.61, "neighbours": 6, "spins": "opposed", "J_meV": -3.3}, {"pair": "Ru–Ru", "distance_Å": 6.41, "neighbours": 6, "spins": "parallel", "J_meV": -0.17}]}, "ground_state": {"method": "r²SCAN", "program": "dft", "energy_above_hull_meV_per_atom": 0, "magnetic_order": "antiferromagnetic"}, "notes_on_the_results": {"notes": ["In this calculation it is an insulator. The moment on O (0.11 μB) counts as induced, and not as a spin.", "All of one atom's couplings add up to: Ru +35.2 meV. In such a sum each counts as positive where it favours this order. The model fades them out between 7 and 14 Å, and each sum is of the faded ones, though the chief couplings are given whole. In the model, parallel spins lie 36 meV per spin above this order, with the structure held.", "In the model this order is stable against every small turn, so no spiral, canting or other order lies lower.", "The remaining notes are on the crystal's structure and ground state.", "Without a U, the gap in r²SCAN of a compound with moments on an open d shell can be several times too narrow.", "The ground state leaves out spin–orbit coupling, which is strong on Ru, and can change or remove the moments, and with them the order and any gap."]}, "run_times": {"this_property": ["r²SCAN single point (22 atoms, 54 k-points, spin-polarised, light settings): 19 s on 4 vCPUs (AMD EPYC).", "r²SCAN single point with exchange couplings (22 atoms, 108 k-points, spin-polarised): 2.0 min on 16 vCPUs (AMD EPYC).", "UppASD, classical Heisenberg Monte Carlo temperature scan with the model's ground state and spin waves (2 spins and 76 couplings per cell, supercells of some thousands of spins): 20 s on 16 vCPUs (AMD EPYC).", "Together these used 39 vCPU-minutes."]}}